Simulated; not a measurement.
{"formula": "Ba2Sr8Ni", "space_group": "P-1", "property": "electric field gradients and quadrupole couplings", "method": {"name": "r²SCAN", "program": "our DFT code", "known_error": "In our tests on 74 crystals, none a known magnet or with a U, 83 quadrupole couplings lay typically 10% from the measured ones, but small ones can be far off, and in four salts with nearly degenerate d orbitals Fe's Mössbauer splittings were mostly 1.6 to 3 times too large."}, "notes": ["The gradients are for atoms at rest. Vzz is the tensor's principal value of largest size. A coupling is the size of eQVzz/h, for the isotope's tabulated quadrupole moment Q (Stone, IAEA, INDC(NDS)-0833, 2021). A site's number counts its element's sites in the structure's order.", "The gradient at Ni is less sure than the known error says. In our repeats of gradients over 0.3 × 10²¹ V/m² that passed our other checks, our DFT code's and VASP's sizes differed by over a quarter at 17 of 48 sites of Ni and 12 of 44 of Ir, against 4% of all others.", "The gradients are those of the magnetic state, whose order, uneven filling of the orbitals or slight distortion can give a site a gradient or an asymmetry that the structure's symmetry forbids. Where it makes a site's atoms differ, the largest is given. An NQR line leaves out the hyperfine field of that order, which would split it.", "The remaining notes are on the crystal's structure and ground state.", "r²SCAN can give a metal moments that are too large, or that the real one lacks, and can choose the wrong order."], "caution": "Some of these results are doubtful; see the notes after them.", "structure": {"cell": {"a": 7.54, "b": 7.523, "c": 11.542, "alpha": 71.14, "beta": 83.85, "gamma": 71.29}, "sites": [["Ba", "2i", 0.2501, 0.4495, 0.6011], ["Sr", "2i", 0.2409, 0.2374, 0.0029], ["Sr", "2i", 0.2424, 0.6638, 0.1878], ["Sr", "2i", 0.2427, 0.8529, 0.8089], ["Sr", "2i", 0.2503, 0.0559, 0.3962], ["Ni", "1a", 0, 0, 0]], "relaxed_in": "r²SCAN", "starting_structure": "a guess, made by putting other elements into another crystal's structure, and relaxing or resizing it with learned potentials"}, "values": {"sites": {"Ba": {"Vzz_1e21_V_per_m2": 2.41, "asymmetry": 0.37, "isotope": "137Ba", "quadrupole_coupling_size_MHz": 13.7, "highest_NQR_line_MHz": 7.03}, "Sr1": {"Vzz_1e21_V_per_m2": -2.98, "asymmetry": 0.36, "isotope": "87Sr", "quadrupole_coupling_size_MHz": 22.0, "highest_NQR_line_MHz": 3.62}, "Sr2": {"Vzz_1e21_V_per_m2": -3.06, "asymmetry": 0.09, "isotope": "87Sr", "quadrupole_coupling_size_MHz": 22.6, "highest_NQR_line_MHz": 3.76}, "Sr3": {"Vzz_1e21_V_per_m2": -3.12, "asymmetry": 0.19, "isotope": "87Sr", "quadrupole_coupling_size_MHz": 23.0, "highest_NQR_line_MHz": 3.82}, "Sr4": {"Vzz_1e21_V_per_m2": 0.74, "asymmetry": 1.0, "isotope": "87Sr", "quadrupole_coupling_size_MHz": 5.46, "highest_NQR_line_MHz": 0.832}, "Ni": {"Vzz_1e21_V_per_m2": -0.63, "asymmetry": 0.31, "isotope": "61Ni", "quadrupole_coupling_size_MHz": 2.48, "highest_NQR_line_MHz": 1.26}}}, "ground_state": {"method": "r²SCAN", "program": "our DFT code", "energy_above_hull_meV_per_atom": 15, "magnetic_order": "ferromagnetic"}, "notes_on_the_results": {"notes": ["At Sr1, Sr2, Sr3, Sr4 and Ni, a coarser mesh of k-points may change the gradient by up to a quarter, or by 0.04 × 10²¹ V/m² where it is small.", "Where the asymmetry is near 1, Vzz's sign and axis say little."]}, "run_times": {"this_property": ["Our DFT code, r²SCAN single point with electric field gradients (11 atoms, 378 k-points, spin-polarised): 33 min on 32 vCPUs (AMD EPYC).", "Our DFT code, r²SCAN single point with electric field gradients (11 atoms, 168 k-points, spin-polarised): 35 min on 16 vCPUs (AMD EPYC).", "Together these used 27 vCPU-hours."]}}